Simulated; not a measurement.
{"formula": "TlCeNbO5", "space_group": "C2/c", "property": "relaxed structure and formation energy", "method": {"name": "r²SCAN", "program": "our DFT code", "known_error": "On oxides and halides in our tests, it missed measured formation enthalpies by 0.07 eV per atom and volumes by 1% on average. Its competing phases and elements may have used any of our builds. Put on one zero, their energies agreed within 0.13 meV per atom in nine of ten, but about one magnetic run in fifty ended in another state."}, "notes": ["A learned potential took the relaxation's first steps, and DFT finished it. No distortion of lower symmetry was looked for, except any that an order of spins or orbitals brings, so the crystal may be unstable against one.", "The values with spin–orbit coupling rest on a further run, with no atom moved. All the others leave it out. In our tests on six compounds, our DFT code and VASP differed by 0.01 eV per atom on average in the coupling's effect on the formation energy.", "The hull is built from a list of measured and predicted phases of these elements, in the same method. Most of those were relaxed by a learned potential and then loosely by DFT, which in a few left the potential's cell as it was.", "In our tests the cohesive energies of 22 transition metals missed by 0.4 eV per atom on average, and a compound carries its elements' errors in proportion.", "Without spin–orbit coupling, which lowers free atoms of Tl, Pb, Bi and Po, the cohesive energy is too high.", "A label such as O1 counts that element's sites, in the structure's order.", "The formation energy is relative to hcp Tl, fcc Ce, bcc Nb and O₂ molecules.", "Our list of phases has no other structure of this formula, so none was compared.", "The gap in r²SCAN is typically 20 to 30% too narrow, by our tests.", "With spin–orbit coupling a gap in r²SCAN is usually too narrow, so it needn't be nearer the real one than the gap without."], "values": {"formation_energy_eV_per_atom": -2.746, "energy_above_hull_meV_per_atom": 101, "cohesive_energy_eV_per_atom": 6.08, "band_gap_eV": 2.16, "gap_is_direct": false, "least_direct_gap_eV": 2.17, "density_g_per_cm3": 5.87, "volume_Å3_per_atom": 18.28, "magnetic_order": "none", "formation_energy_with_spin_orbit_eV_per_atom": -2.725, "band_gap_with_spin_orbit_eV": 2.05, "least_direct_gap_with_spin_orbit_eV": 2.06, "dimensions_of_bonding": 3, "is_polar": false, "nearest_neighbours_Å": {"Nb–O": 1.84, "Ce–O": 2.13, "Tl–O": 2.63}, "neighbours": {"Tl": "7 O at 2.63 to 3.11 Å", "Ce": "6 O (2 at 2.13, 2 at 2.32 and 2 at 2.33 Å) [CeO₆ octahedron, angles 83 to 97°]", "Nb": "4 O (2 at 1.84 and 2 at 1.86 Å) [NbO₄ tetrahedron]", "O1": "2 Ce at 2.13 Å (143° apart) and 1 Tl at 2.63 Å", "O2": "1 Nb at 1.86 Å, 1 Ce at 2.33 Å and 2 Tl at 2.89 and 2.97 Å", "O3": "1 Nb at 1.84 Å, 1 Ce at 2.32 Å and 1 Tl at 3.11 Å"}, "shortest_distances_of_other_pairs_Å": {"Tl–Nb": 3.81, "Ce–Nb": 3.81, "Tl–Ce": 3.88}, "lowest_mixture_of_other_formulas": [{"formula": "TlNbO3", "space_group": "Cc", "share_of_atoms": 0.625, "formation_energy_eV_per_atom": -2.325, "structure_is_from": "the Materials Project"}, {"formula": "CeO2", "space_group": "Fm-3m", "share_of_atoms": 0.375, "formation_energy_eV_per_atom": -3.718, "structure_is_from": "the Materials Project"}], "energy_above_that_mixture_meV_per_atom": 101}, "structure": {"cell": {"a": 7.721, "b": 10.345, "c": 8.082, "beta": 114.99}, "sites": [["Tl", "4e", 0, 0.3198, 0.25], ["Ce", "4a", 0, 0, 0], ["Nb", "4e", 0, 0.6878, 0.25], ["O", "4e", 0, 0.0655, 0.25], ["O", "8f", 0.091, 0.2076, 0.6162], ["O", "8f", 0.1933, 0.4168, 0.9056]], "relaxed_in": "r²SCAN", "before_relaxation": {"source": "a calculated one from the Alexandria database", "space_group": "C2/c", "cell": {"a": 7.863, "b": 10.403, "c": 8.195, "beta": 114.91}, "sites": [["Tl", "4e", 0, 0.3187, 0.25], ["Ce", "4a", 0, 0, 0], ["Nb", "4e", 0, 0.6858, 0.25], ["O", "4e", 0, 0.0612, 0.25], ["O", "8f", 0.0854, 0.2087, 0.6115], ["O", "8f", 0.1944, 0.4208, 0.9002]]}}, "notes_on_the_results": {"notes": ["Through its 7 O, Tl shares edges with 2 Tl, 4 Ce and 1 Nb, and corners with 4 Nb. Through its 6 O, Ce shares edges with 4 Tl, and corners with 2 Ce (Ce–O–Ce 143°) and 4 Nb. Through its 4 O, Nb shares an edge with 1 Tl, and corners with 4 Tl and 4 Ce.", "No moments survive from a start with parallel spins.", "The band gap is indirect, from a point near k = (0.41, 0.38, 0.31) to Γ. The least direct gap lies at a point near k = (0.41, 0.38, 0.31). Here k is in the reciprocal axes of the conventional cell."]}, "run_times": {"relaxation_and_ground_state": ["The learned potential PET-MAD, first guess at the structure, which DFT may not use (16 atoms): 13 s on 4 vCPUs (AMD EPYC).", "Our DFT code, r²SCAN single point, 2 runs (16 atoms): 12 s (3×3×3 k-mesh) and 15 s (36 k-points, spin-polarised) on 4 vCPUs (Intel Xeon).", "Our DFT code, r²SCAN single point (16 atoms, 150 k-points): 12 s on 16 vCPUs (Intel Xeon).", "Our DFT code, r²SCAN relaxation (16 atoms, 36 k-points, 6 steps): 22 s on 16 vCPUs (Intel Xeon).", "Our DFT code, r²SCAN single point with band energies, 2 runs (16 atoms, 36 k-points): 10 s (bands at 45 k-points) and 12 s (bands at 88 k-points) on 16 vCPUs (Intel Xeon).", "Our DFT code, r²SCAN single point with band energies (16 atoms, 36 k-points, bands at 15 k-points): 18 s on 4 vCPUs (Intel Xeon).", "Our DFT code, r²SCAN+SOC single point with band energies, 2 runs (16 atoms, 3×3×3 k-mesh): 12 s (bands at 12 k-points) and 15 s (with a search for the band edges over many further k-points) on 16 vCPUs (Intel Xeon).", "Together these used 26 vCPU-minutes."]}}